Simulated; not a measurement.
{"formula": "KLiLaTe4", "space_group": "P4/nmm", "property": "Bader charges", "method": {"name": "r²SCAN+rVV10, with Bader's analysis of the density", "program": "our DFT code", "known_error": "In our tests on over 100 crystals, our DFT code's and VASP's mean charges of an element differed by 0.01 e in the median, and by about 0.3 e at most, in perchlorates, where our DFT code's match a calculation with all the electrons."}, "notes": ["Sites are numbered by element in the order of the structure's list, and are given only where an element's atoms differ by 0.05 e or more.", "A Bader charge is not an oxidation state: in a salt it's usually smaller, and in an alloy it also counts how the atoms share the space.", "Our own script averages the atoms' charges, and gives any maximum of the density on a bond between two like atoms of a non-metal or metalloid to those atoms.", "Electrons between the atoms, as in an electride, count as an atom's unless the density has a maximum there.", "The values leave out spin–orbit coupling."], "structure": {"origin_choice": 2, "cell": {"a": 4.466, "c": 21.808}, "sites": [["K", "2c", 0.25, 0.25, 0.1443], ["Li", "2a", 0.75, 0.25, 0], ["La", "2c", 0.25, 0.25, 0.5973], ["Te", "2c", 0.25, 0.25, 0.4441], ["Te", "2c", 0.25, 0.25, 0.9236], ["Te", "4f", 0.75, 0.25, 0.2836]], "relaxed_in": "r²SCAN+rVV10", "starting_structure": "a calculated one, made by putting other elements into a structure from the Materials Project or the Crystallography Open Database and relaxing it with the learned potential PET-OMat"}, "values": {"mean_charges_e": {"K": 0.79, "Li": 0.87, "La": 1.69, "Te": -0.84}, "charges_of_unlike_sites_e": {"Te1": -1.13, "Te2": -1.46, "Te3": -0.38}, "mean_basin_volumes_Å3": {"K": 21.9, "Li": 3.9, "La": 22.4, "Te": 42.3}}, "ground_state": {"method": "r²SCAN+rVV10", "program": "our DFT code", "energy_above_hull_meV_per_atom": 14, "magnetic_order": "none"}, "run_times": {"this_property": ["Our DFT code, r²SCAN+rVV10 single point with Bader charges (14 atoms, 256 k-points): 39 s on 16 vCPUs (Intel Xeon)."]}}